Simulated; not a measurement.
{"formula": "Lu3BC3", "space_group": "Cmcm", "property": "electric field gradients and quadrupole couplings", "method": {"name": "r²SCAN", "program": "dft", "known_error": "In our tests on 74 crystals, 83 quadrupole couplings of various elements lay typically 10% from the measured ones, and within 25% four times in five, though small ones can be far off."}, "notes": ["The gradients are for atoms at rest. Vzz is the tensor's principal value of largest size. A coupling is the size of eQVzz/h, for the isotope's tabulated quadrupole moment Q (Stone, IAEA, INDC(NDS)-0833, 2021). A site's number counts its element's sites in the structure's order.", "Spin–orbit coupling is left out, which can move the gradients at and beside Lu. In our tests it moved some heavy elements' by next to nothing, and Bi's in Bi₂Se₃ by over half."], "values": {"sites": {"Lu1": {"Vzz_1e21_V_per_m2": 15.1, "asymmetry": 0.17, "isotope": "175Lu", "quadrupole_coupling_size_MHz": 1275, "highest_NQR_line_MHz": 272}, "Lu2": {"Vzz_1e21_V_per_m2": 20.6, "asymmetry": 0.1, "isotope": "175Lu", "quadrupole_coupling_size_MHz": 1739, "highest_NQR_line_MHz": 372}, "B": {"Vzz_1e21_V_per_m2": -3.25, "asymmetry": 0.05, "Vzz_axis": "towards a neighbouring C", "isotope": "11B", "quadrupole_coupling_size_MHz": 3.19, "highest_NQR_line_MHz": 1.6}, "C1": {"Vzz_1e21_V_per_m2": -1.1, "asymmetry": 0.16}, "C2": {"Vzz_1e21_V_per_m2": -1.32, "asymmetry": 0.64}}}, "structure": {"cell": {"a": 4.957, "b": 4.982, "c": 15.668}, "sites": [["Lu", "4c", 0, 0.0791, 0.25], ["Lu", "8f", 0, 0.4257, 0.6046], ["B", "4a", 0, 0, 0], ["C", "4c", 0, 0.5852, 0.25], ["C", "8f", 0, 0.0838, 0.0888]], "relaxed_in": "r²SCAN", "starting_structure": "a calculated one from the Materials Project"}, "ground_state": {"method": "r²SCAN", "program": "dft", "energy_above_hull_meV_per_atom": 0, "magnetic_order": "none"}, "notes_on_the_results": {"notes": ["Among the atoms of B, Vzz lies along 2 different directions.", "By Löwdin's projections, B's p orbital along the axis of Vzz holds 0.92 electrons, and the two across it 0.71 each on average. These counts move charge from anions to cations, so they compare only between sites with like neighbours, and to about 0.03 electron. In our tests such counts followed large changes of a gradient, but not always those of about 10%.", "At Lu1, Lu2, C1 and C2, a coarser mesh of k-points may change the gradient by up to a quarter, or by 0.04 × 10²¹ V/m² where it is small."]}, "run_times": {"this_property": ["r²SCAN single point with electric field gradients, 2 runs (14 atoms): 15 s (484 k-points) and 23 s (972 k-points) on 16 vCPUs (AMD EPYC).", "r²SCAN single point (14 atoms, 484 k-points): 17 s on 16 vCPUs (AMD EPYC).", "Together these used 15 vCPU-minutes."]}}